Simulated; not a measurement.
{"material": "amorphous SiO₂/largely crystalline HfO₂ with an oxide layer of Ac", "family": "dipole layers between amorphous silica and largely crystalline hafnia", "design": {"dopant": "Ac", "codopant": null, "share": 50}, "added_cations_1e14_per_cm2": {"Ac": 7.26}, "method": "Learned potentials made this structure. NEP89 quenched the two films, and PET-MAD relaxed them, and then, with every mass set to 25 u, melted the middle of the stack at 5000 K, held it at 3200 K for 4.5 ps, cooled it to 1400 K in 9 ps and then to 100 K, and relaxed it. r²SCAN in our DFT code at 500 eV (PAW, Γ point, dipole correction) then relaxed it for up to 12 steps, towards 0.12 eV/Å. Atoms tagged 0 stayed where the potentials put them, and those tagged 2 moved as one body. The undoped stacks' and crystalline oxides' values were calculated beforehand in our DFT code, with the same PAW files. A threshold shift is the vacuum step of a blank, which is the same stack with a layer of HfO₂, less this stack's.", "check_against_measurements": {"summary": "This method missed its check against measured shifts twice. At first, against the stack with no layer, only three of La, Al, Y, Mg and Sc had the right sign, where four were asked. The blank was brought in after that, and Ti, Ta, Sr and three lanthanides were tried, the last with Y standing in for them in the melt. Differences between layers were then 0.32 V off (root mean square), where 0.25 was allowed and predicting no change gives 0.44. Against the blank, ten of the 11 shifts were too negative, and two of the three measured as positive weren't reproduced. The most negative shift was about twice the largest reported for it, and for the four new elements with negative measured shifts, differences were no better than predicting none. So the check supports a large change's direction, and not its size. Most measured doses are unknown, and two values are inferred from abstracts. The other elements, and the gap, thickness and energy, are unchecked.", "properties": {"threshold shift": {"bar": "missed, with differences between layers 0.32 V off, where 0.25 was allowed and predicting no change gives 0.44, and two of three measured positive shifts not reproduced", "least_change_taken_as_resolved": "0.75 V"}}}, "limits": "There is no silicon channel, gate metal or fixed charge, and the layer was put at the interface by hand. The potentials have no explicit long-range electrostatics. PET-MAD's energies favour large dipoles more than r²SCAN's do, so it probably exaggerates differences between layers. The slab's free faces can set its gap. The melt's height is fixed by an assumed volume for each oxide, which the added thickness mostly repeats.", "zero_of_the_shifts": "The blank only adds HfO₂ to HfO₂, which should shift nothing, yet its vacuum step lies 0.26 ± 0.05 V from that of the stack with no layer, for an unknown cause. So the zero of these shifts is unsure by about that much, and those from the blank were mostly more negative than the measured ones.", "cells": 128, "threshold_shift_V": {"mean": -0.705, "standard_error": 0.076}, "added_thickness_angstrom": {"mean": 3.351, "standard_error": 0.019}, "slab_gap_r2SCAN_plus_HSE06_opening_eV": {"mean": 4.706, "standard_error": 0.044}, "energy_per_cation_from_crystalline_oxide_eV": {"mean": -0.646, "standard_error": 0.029}, "single_cells_shifts_V": [-0.94, -2.08, -0.62, -0.06, -1.44, -0.8, -1.01, -1.47, -2.8, -1.16, -2.96, -0.1, -0.49, -0.86, -2.23, -0.52, -1.55, 0.21, -0.11, 1.91, -1.72, -0.78, -0.63, 0.45, 0.06, -0.61, -0.26, -0.14, -1.27, -0.83, -1.94, -1.25, -1.2, -0.88, -0.18, -1.93, -1.38, -0.27, -1.26, -0.59, -0.16, -1.22, -1.3, -2.34, -0.78, -0.66, -0.8, 0.86, -0.77, 0.22, -0.8, -1.32, -0.58, 0.58, -0.58, -0.89, -0.56, -1.07, -0.53, -0.42, -1.22, -1.45, 1.07, -0.75, -0.27, 0.25, -0.87, -1.2, -0.95, 0.75, -1.22, 0.37, 0.75, 0.27, -0.71, -0.56, -2.56, -0.34, -1.11, -0.83, -0.55, -0.35, -0.86, -1.74, -0.9, -1.51, -1.2, -0.0, -0.78, -0.86, -0.82, -1.85, 1.64, -1.15, 0.89, -0.48, -1.68, -0.52, -0.5, -0.98, -2.18, -2.19, -0.53, -0.01, 0.29, 0.26, -1.45, -0.6, 0.27, -1.53, -0.8, 1.1, -1.2, -1.61, -0.36, -0.41, -1.83, 0.08, -0.69, 0.71, -1.35, 0.16, 0.27, 0.07, -1.13, -1.79, 0.25, -0.48], "report": "Means over 128 cells, each ± its standard error. Learned potentials melted, quenched and relaxed them, and r²SCAN relaxed their middles further.\nThreshold shift from the blank: −0.70 ± 0.08 V. Single cells scatter by 0.86 V, with quartiles of −1.22, −0.77 and −0.17 V.\nThat is a dipole of −0.26 ± 0.03 D for each added cation, counted positive where the hafnia's side is positive.\nFrom the stack with no layer, the shift would be −0.44 ± 0.08 V. The check against measurements didn't settle which zero is better.\nFormal ionic charges on the same atoms, with no electronic screening, would give +0.04 ± 0.38 V from the blank.\nIn 4 of the cells, HSE06 at fixed atoms moves the shift by −0.01 ± 0.03 V. That isn't included.\nNo measured shift was compared for Ac.\nAc: effective coordination number 5.7, with Ac–O bonds of 2.54 Å. Of its oxygens, 46% also bind Si and 57% Hf. Its depths have a standard deviation of 2.3 Å.\nAgainst the stack with no layer, Si–O–Si bridges change by −2.7 ± 0.2 a cell, and oxygens on just one Si by +5.3 ± 0.3. Against the blank, whose HfO₂ itself opens about two bridges, they change by −0.6 ± 0.2 and +1.2 ± 0.3.\nCells with an O–O bond: 1.\nThickness added to the stack with no layer: +3.35 ± 0.02 Å. The melt was held 3.40 Å taller, by an assumed 46.8 Å³ for each added cation with its oxygen, so this thickness mostly repeats an input.\nGap of the whole slab: 4.71 ± 0.04 eV, against 5.09 in the blank. It is r²SCAN's mean of 3.74 eV, plus the 0.96 eV that HSE06 adds in 4 of the cells.\nIn r²SCAN the highest filled state lies 93% on O, with 18% in the two unmelted outer layers. In r²SCAN the lowest empty state lies 53% on O, 33% on Hf, 8% on Si, 6% on Ac, with 54% in the two unmelted outer layers. A state's shares are as our DFT code divides it among the atoms, and another division would give other shares.\nEnergy to take in a cation from Ac₂O₃ (space group 164, relaxed in r²SCAN in VASP): −0.65 ± 0.03 eV. It includes what the fast quench leaves in the glass.\nr²SCAN's root mean square force on the melted atoms was 0.47 eV/Å before it relaxed them. The largest force left in a cell has a median of 0.11 eV/Å, and is at most 4.40.", "run_times": ["melt and quench of 2 cells with the learned potential PET-MAD, 64 runs (164 atoms): 2,915 to 5,634 s each on 4 vCPUs (AMD EPYC, Intel Xeon).", "r²SCAN relaxation in our DFT code, 128 runs (164 atoms): 361 to 2,056 s each on 16 vCPUs (AMD EPYC, Intel Xeon).", "HSE06 single point in our DFT code, 4 runs (164 atoms): 862 to 1,192 s each on 16 vCPUs (AMD EPYC)."]}